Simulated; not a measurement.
{"formula": "ZrTi5Co4", "space_group": "P4/mmm", "property": "magnetocrystalline anisotropy and orbital moments", "method": {"name": "r²SCAN with spin–orbit coupling, in the projected form, by second variation, summed by tetrahedra", "program": "dft", "known_error": "On 20 ferromagnetic metals in our tests, given their measured structures and orders, it had the measured easy direction for 16 and the anisotropy constant within a factor of two for 10, but another order can reverse its sign. r²SCAN has no unique form for spins that can tilt. On 60 random magnets with small cells, in the DFT code but with smearing, older PAW data and coarser k-meshes, the spin–orbit part in its multicollinear form, which we trust less, differed from the projected form's by a median of 21%, and had the other sign for 6. In the projected form, second variation came within 10% of self-consistent runs for 56 of the 58 of those that had both."}, "notes": ["The anisotropy is for 0 K, and includes the dipolar energy. We haven't tested the orbital moments against measurements.", "An element's sites are numbered as they come in the structure.", "The remaining notes are on the crystal's structure and ground state.", "r²SCAN puts the magnetic metals Cr, Fe and Co too low in energy beside many of their compounds, so one that has been made can seem unstable, most of all where that element is among its competing phases.", "r²SCAN can give a metal moments that are too large, or that the real one lacks, and can choose the wrong order."], "caution": "Some of these results are doubtful; see the notes after them.", "structure": {"cell": {"a": 3.006, "c": 16.189}, "sites": [["Zr", "1a", 0, 0, 0], ["Ti", "1d", 0.5, 0.5, 0.5], ["Ti", "2h", 0.5, 0.5, 0.1326], ["Ti", "2h", 0.5, 0.5, 0.3162], ["Co", "2g", 0, 0, 0.2249], ["Co", "2g", 0, 0, 0.4081]], "relaxed_in": "r²SCAN", "starting_structure": "a calculated one from the Alexandria database"}, "values": {"anisotropy_constant_MJ_per_m3": -0.048, "anisotropy_energy_meV_per_magnetic_atom": -0.011, "easy_plane_at_right_angles_to": "c", "direction_is_clear_of_the_k_point_error": false, "spin_magnetisation_T": 0.28, "orbital_moments_μB": {"spins along c": {"Zr": -0.005, "Ti1": -0.013, "Ti2": -0.006, "Ti3": -0.012, "Co1": 0.043, "Co2": 0.044}, "spins along a": {"Zr": -0.002, "Ti1": -0.012, "Ti2": -0.008, "Ti3": -0.013, "Co1": 0.044, "Co2": 0.044}}}, "ground_state": {"method": "r²SCAN", "program": "dft", "energy_above_hull_meV_per_atom": 28, "magnetic_order": "ferromagnetic", "kind_of_order_is_decided_in_this_method": false}, "notes_on_the_results": {"notes": ["Spin–orbit coupling is added to the collinear state by second variation. In r²SCAN the spin moments within atomic spheres are Zr −0.06, Ti1 −0.30, Ti2 −0.07, Ti3 −0.32, Co1 1.40, Co2 1.43 μB. The magnetic atoms are taken to be those of Co1 and Co2.", "The spins come out lying in the plane at right angles to c. Along c they cost 0.0109 meV per magnetic atom more, so K = −0.048 MJ/m³, to within about 0.026 from the k-points and how they are summed. K is too near its error, so which direction is easier isn't settled.", "In meV per magnetic atom, the energy along a less that along c is made of −0.0067 from spin–orbit coupling in second variation with smearing, −0.0008 from removing the smearing and −0.0034 from the dipolar fields between the atoms (without a sample's shape). Half the change in each element's spin–orbit energy is Zr −0.0012, Ti −0.0024, Co −0.0028. That splits what two elements cause together equally between them, and would add up to the first part if second order were exact.", "Orbital moments are means over a site's atoms, projected on orthogonalised (Löwdin) atomic orbitals, in second variation, and positive where parallel to the atom's spin.", "The anisotropy field 2|K|/M would be 0.43 T, but no field, magnetic hardness or energy product is given as a value, since K's sign isn't settled.", "The dipolar part is summed over the spin density of the run without spin–orbit coupling. It leaves out each atom's field on itself, taking an atom to be all the points that lie nearest to it.", "In its projected form, r²SCAN sees the spin density only along the direction that is being tested, so a tilt of the spins away from that direction has no exchange field.", "The finest k-mesh has 2,304 points. The directions' energies are summed on it by tetrahedra, which have no smearing but converge more slowly with the k-mesh. The density, the spin and orbital moments and the elements' shares have a Gaussian smearing of 0.1 eV. The PAW data and the cutoff, of 561 eV, are the defaults of the DFT code.", "The remaining notes are on the crystal's structure and ground state.", "The magnetic order is undecided, since the lowest states are too close to rank with confidence."]}, "run_times": {"this_property": ["r²SCAN single point (10 atoms, 288 k-points, spin-polarised): 28 s on 4 vCPUs (Intel Xeon).", "NumPy and SciPy, dipolar sum over the spin density: 6 s on 4 vCPUs (Intel Xeon).", "r²SCAN single point with force-theorem magnetic anisotropy, continued from the converged state (10 atoms, 288 k-points, 2,304-point k-mesh for the non-self-consistent bands, spin-polarised): 4.1 min on 4 vCPUs (Intel Xeon).", "Together these used 19 vCPU-minutes."]}}